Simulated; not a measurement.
{"formula": "BiNbO4", "space_group": "C2/c", "property": "relaxed structure and formation energy", "method": {"name": "r²SCAN", "program": "dft", "known_error": "On oxides and halides in our tests, it missed measured formation enthalpies by 0.07 eV per atom and volumes by 1% on average. Its competing phases and elements may have used any of our builds. Put on one zero, their energies agreed within 0.13 meV per atom in nine of ten, but about one magnetic run in fifty ended in another state."}, "notes": ["A learned potential took the relaxation's first steps, and DFT finished it. No distortion of lower symmetry was looked for, except any that an order of spins or orbitals brings, so the crystal may be unstable against one.", "The values with spin–orbit coupling rest on a further run, with no atom moved. All the others leave it out. In our tests on four compounds of Pb, formation energies lay 0.12 eV per atom below measured enthalpies on average without the coupling, and 0.03 below with it.", "The hull is built from a list of measured and predicted phases of these elements, in the same method. Most of those were relaxed by a learned potential and then loosely by DFT, which in a few left the potential's cell as it was.", "In our tests the cohesive energies of 22 transition metals missed by 0.4 eV per atom on average, and a compound carries its elements' errors in proportion.", "Without spin–orbit coupling, which lowers free atoms of Tl, Pb, Bi and Po, the cohesive energy is too high.", "A label such as O1 counts that element's sites, in the structure's order.", "The formation energy is relative to rhombohedral Bi, bcc Nb and O₂ molecules.", "With spin–orbit coupling a gap in r²SCAN is usually too narrow, so it needn't be nearer the real one than the gap without."], "structure": {"cell": {"a": 7.176, "b": 11.265, "c": 5.112, "beta": 130.09}, "sites": [["Bi", "4e", 0, 0.134, 0.25], ["Nb", "4e", 0, 0.6002, 0.25], ["O", "8f", 0.1527, 0.2927, 0.6609], ["O", "8f", 0.2323, 0.4678, 0.1996]], "relaxed_in": "r²SCAN", "before_relaxation": {"source": "a calculated one from the Alexandria database", "space_group": "C2/c", "cell": {"a": 7.293, "b": 11.442, "c": 5.214, "beta": 131.1}, "sites": [["Bi", "4e", 0, 0.1298, 0.25], ["Nb", "4e", 0, 0.6039, 0.25], ["O", "8f", 0.1546, 0.2929, 0.6619], ["O", "8f", 0.2405, 0.468, 0.1977]]}}, "values": {"formation_energy_eV_per_atom": -2.286, "energy_above_hull_meV_per_atom": 18, "cohesive_energy_eV_per_atom": 5.63, "band_gap_eV": 2.94, "gap_is_direct": false, "least_direct_gap_eV": 3.03, "density_g_per_cm3": 7.69, "volume_Å3_per_atom": 13.17, "magnetic_order": "none", "formation_energy_with_spin_orbit_eV_per_atom": -2.193, "band_gap_with_spin_orbit_eV": 2.7, "least_direct_gap_with_spin_orbit_eV": 2.78, "dimensions_of_bonding": 3, "is_polar": false, "nearest_neighbours_Å": {"Nb–O": 1.87, "Bi–O": 2.37}, "neighbours": {"Bi": "8 O at 2.37 to 2.57 Å", "Nb": "6 O (2 at 1.87, 2 at 1.93 and 2 at 2.37 Å)", "O1": "1 Nb at 1.87 Å and 2 Bi at 2.37 and 2.42 Å", "O2": "2 Nb at 1.93 and 2.37 Å and 2 Bi at 2.44 and 2.57 Å"}, "shortest_distances_of_other_pairs_Å": {"Nb–Nb": 3.41, "Bi–Nb": 3.61, "Bi–Bi": 3.8}, "lowest_mixture_of_other_formulas": [{"formula": "Bi4Nb2O11", "space_group": "P-1", "share_of_atoms": 0.708, "formation_energy_eV_per_atom": -2.01, "structure_is_by_analogy": true}, {"formula": "Nb2O5", "space_group": "C2/c", "share_of_atoms": 0.292, "formation_energy_eV_per_atom": -2.889, "structure_is_from": "the Materials Project"}], "energy_above_that_mixture_meV_per_atom": -20}, "measured": ["Measured on BiNbO4 (phase not stated): band gap 3.5 eV.", "Measured on BiNbO4 (P-1): band gap 3.36 eV (powder, diffuse reflectance).", "Measured on BiNbO4 (phase not stated): band gap 2.6 eV.", "Measured on BiNbO4 (phase not stated): density 7.297 g/cm³ (from XRD lattice parameters).", "Measured on NbBiO4 (P-1): optical gap 3.36 eV (at an unstated temperature, by diffuse reflectance, on a polycrystal).", "Measured on NbBiO4 (P-1): volume 13.55 Å³/atom (diffraction)."], "notes_on_the_results": {"notes": ["Through its 8 O, Bi shares edges with 4 Bi and 4 Nb, and corners with 4 Nb. Through its 6 O, Nb shares edges with 4 Bi and 2 Nb, and corners with 4 Bi.", "The crystal lies 18 meV per atom above another structure of this formula, a measured one (COD 1532718) in space group Pnna. That structure has a formation energy of −2.304 eV per atom and 14.0 Å³ per atom, and is listed with 24 atoms in its primitive cell. On its own mesh of k-points, that structure's gap is 3.5 eV in r²SCAN.", "No moments survive from a start with parallel spins.", "The band gap is indirect, from a point near k = (0.66, 0, −0.43) to a point near k = (0.47, 0.03, −0.48). At their nearest, the two edges' k-points lie 0.28 Å⁻¹ apart. The least direct gap lies at a point near k = (0.61, 0, −0.46). Here k is in the reciprocal axes of the conventional cell.", "Without spin–orbit coupling, a wide gap in r²SCAN of an oxide of Bi is typically within about 10% of the measured edge of absorption."]}, "run_times": {"relaxation_and_ground_state": ["The learned potential PET-MAD, first guess at the structure, which DFT may not use (12 atoms): 16 s on 4 vCPUs (AMD EPYC).", "r²SCAN single point, 3 runs (12 atoms): from 7 s (36 k-points) to 16 s (256 k-points) on 4 vCPUs (AMD EPYC), summing to 34 s.", "r²SCAN relaxation (12 atoms, 60 k-points, 8 steps): 19 s on 4 vCPUs (AMD EPYC).", "r²SCAN single point with band energies (12 atoms, 60 k-points, bands at 112 k-points): 9 s on 16 vCPUs (AMD EPYC).", "r²SCAN single point with band energies, 2 runs (12 atoms, 60 k-points): 10 s (bands at 37 k-points) and 10 s (bands at 17 k-points) on 4 vCPUs (AMD EPYC).", "r²SCAN+SOC single point with band energies, 2 runs (12 atoms, 36 k-points): 8 s (bands at 14 k-points) and 10 s (with a search for the band edges over many further k-points) on 16 vCPUs (AMD EPYC).", "Together these used 13 vCPU-minutes."]}}